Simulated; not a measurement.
{"formula": "TlPu2Cl6", "space_group": "P-31m", "property": "band gap", "method": {"name": "HSE06, without phonons or spin–orbit coupling", "program": "dft", "known_error": "We have no test on such magnets, and in our tests on four magnetic dioxides of actinides HSE06 missed the measured gap by 0.3 eV on average."}, "notes": ["Spin–orbit coupling, which is left out, may narrow or close this gap.", "In our tests on 202 insulators with thallium, it took 0.15 eV off the gap in the median, and up to 1.0.", "HSE06 with spin–orbit coupling isn't set up here for magnets.", "The remaining notes are on the crystal's structure and ground state.", "A partly filled 5f shell has several states in r²SCAN, and a calculation can end in one that is up to 0.1 eV per atom above the lowest, with another gap and another ranking of the magnetic orders. In our tests, r²SCAN's volumes for metals with moments on plutonium ran from 6% too small to 10% too large.", "The ground state's moments on plutonium are the spins alone, without the orbital moments that spin–orbit coupling brings. The real moments on plutonium, and their order, may be quite different, and in many such metals they vanish.", "DFT can miss strong correlation in the 5f bands of plutonium, so the real states at the Fermi level may be quite different.", "Without a U, r²SCAN+rVV10 can turn an insulating oxide or halide with moments into a metal.", "r²SCAN+rVV10 can give a metal moments that are too large, or that the real one lacks, and can choose the wrong order."], "caution": "The crystal's structure or ground state is in some doubt; see the notes after the results.", "structure": {"cell": {"a": 7.377, "c": 6.29}, "sites": [["Tl", "1a", 0, 0, 0], ["Pu", "2d", "1/3", "2/3", 0.5], ["Cl", "6k", 0.3673, 0, 0.2595]], "relaxed_in": "r²SCAN+rVV10", "starting_structure": "a calculated one from the Alexandria database"}, "values": {"band_gap_eV": 0.58, "gap_type": "direct", "valence_top_at": "M", "conduction_bottom_at": "M", "least_direct_gap_eV": 0.58, "band_gap_with_spin_orbit_eV": null}, "ground_state": {"method": "r²SCAN+rVV10", "program": "dft", "energy_above_hull_meV_per_atom": 97, "band_gap_eV": 0.0, "band_gap_with_spin_orbit_eV": 0.0, "magnetic_order": "ferromagnetic", "kind_of_order_is_decided_in_this_method": false}, "notes_on_the_results": {"notes": ["Both edges belong to the majority spin.", "The structure was relaxed as a metal's, since r²SCAN+rVV10 leaves it no gap.", "The remaining notes are on the crystal's structure and ground state.", "The magnetic order is undecided, since the lowest states are too close to rank with confidence.", "A distortion to a lower symmetry strains the crystal by up to 0.9% and shifts atoms by up to 0.05 Å, which is averaged out in the structure that is given."]}, "run_times": {"this_property": ["HSE06 single point with band energies, 2 runs (9 atoms, 60 k-points, spin-polarised): 16 min (bands at 5 k-points) and 25 min (bands at 13 k-points) on 16 vCPUs (AMD EPYC).", "HSE06 single point with band energies (9 atoms, 60 k-points, bands at 13 k-points, spin-polarised): 25 min on 32 vCPUs (AMD EPYC).", "PBEsol+U single point, 2 runs (9 atoms, 8 k-points, spin-polarised): 8 to 21 s each on 4 vCPUs.", "PBEsol+U search for the lowest filling of the orbitals (9 atoms, 8 k-points, spin-polarised, light settings): 97 s on 4 vCPUs (Intel Xeon).", "Together these used 25 vCPU-hours."]}}